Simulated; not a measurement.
{"formula": "BaCr(AsO4)2", "space_group": "C2/m", "property": "effective masses", "method": {"name": "r²SCAN+U without spin–orbit coupling or phonons, as the bare bands' conductivity masses, averaged over each edge's carriers at 300 K", "program": "The DFT code and BoltzTraP2 26.3.1"}, "notes": ["A carrier's mass is the harmonic mean over directions.", "The distance to the next band is the least at one k-point, among the states within 0.1 eV of the edge.", "The masses are averaged over magnetic domains.", "The moments are held in their order, which a real crystal may have lost at 300 K. Another order, even of nearly the same energy, can halve or double a heavy mass.", "Values are capped at 50 mₑ. A heavier mass is only rough, and the interpolation's noise can make it far too light.", "These masses can depend strongly on the U, and with the same U two codes differed by a quarter in one of our tests. Real carriers in such a crystal may hop as small polarons, which are left out.", "The remaining notes are on the crystal's structure and ground state.", "r²SCAN+U can choose the wrong magnetic order, or give one to a crystal that really has none."], "caution": "Some of these results are doubtful; see the notes after them.", "structure": {"cell": {"a": 8.072, "b": 5.394, "c": 7.823, "beta": 95.4}, "sites": [["Ba", "2a", 0, 0, 0], ["Cr", "2c", 0, 0, 0.5], ["As", "4i", 0.3756, 0, 0.6987], ["O", "4i", 0.229, 0, 0.5268], ["O", "4i", 0.3147, 0, 0.8955], ["O", "8j", 0.0041, 0.2442, 0.3183]], "relaxed_in": "r²SCAN+U (U = 1 eV on Cr)", "starting_structure": "a calculated one, made by putting other elements into a structure from the Materials Project or the Crystallography Open Database and relaxing it with the learned potential PET-OMat"}, "values": {"electron_mass_mₑ": 3.4, "electron_masses_by_direction_mₑ": {"along a": 1.6, "along b": 3.9, "normal to the ab plane": "over 50"}, "electron_density_of_states_mass_mₑ": 5.9, "effective_density_of_conduction_states_at_300_K_per_cm3": 3.6e+20, "distance_to_the_next_conduction_band_of_its_spin_eV": 1.89, "hole_mass_mₑ": 7.6, "hole_masses_by_direction_mₑ": {"at 11° from the normal to the bc plane": 4.9, "along b": 7.3, "at 11° from c": 18}, "hole_density_of_states_mass_mₑ": 5.9, "effective_density_of_valence_states_at_300_K_per_cm3": 3.6e+20, "distance_to_the_next_valence_band_of_its_spin_eV": 0.25}, "ground_state": {"method": "r²SCAN+U", "program": "dft", "energy_above_hull_meV_per_atom": 28, "magnetic_order": "antiferromagnetic"}, "notes_on_the_results": {"notes": ["Electrons: 1.59 mₑ along a, 3.87 along b and 1000 normal to the ab plane, with a harmonic mean of 3.37. Their density-of-states mass, with all bands and valleys, is 5.90 mₑ. At the edge's own wavevector, the next band of its spin lies 1.96 eV higher. Among the states within 0.1 eV of the edge, that vertical distance falls to about 1.89 eV.", "The gap of these bands, 0.72 eV, is well under HSE06's, 2.39, but HSE06 can overstate the gaps of such compounds, so either may be the nearer.", "The magnetic cell is twice as large as the crystal's primitive cell. That folds the bands, so the next band can be the same one, brought from another wavevector.", "The remaining notes are on the crystal's structure and ground state.", "In our tests on oxides of tetravalent or pentavalent Cr, so narrow a gap in r²SCAN with a U was typically a quarter of HSE06's. So it may be several times too narrow, though the only one that we could set against measurement was too wide."], "on_the_method": {"known_error": "We have no test on magnets or on bands as narrow as its electrons' and holes', whose masses depend strongly on the functional and the U, and whose real carriers often hop as small polarons."}}, "run_times": {"this_property": ["r²SCAN+U single point with band energies, 4 runs (24 atoms, 120 k-points, spin-polarised): from 35 s (bands at 101 k-points) to 1.7 min (bands at 320 k-points) on 16 vCPUs (AMD EPYC), summing to 5.3 min.", "BoltzTraP2, band interpolation and Boltzmann transport (24 atoms, 8 bands, 352 irreducible k-points): 4 s on 4 vCPUs (AMD EPYC).", "Together these used 85 vCPU-minutes."]}}